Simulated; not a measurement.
{"formula": "Ag2(NO3)Br", "space_group": "Pnma", "property": "point defect", "of": {"defect": "Br vacancy"}, "method": {"name": "r²SCAN supercell at one k-point, searched from several starting structures in PBEsol, corrected for its size, and set against HSE06's band edges", "program": "VASP 6.6.1, with our DFT code for the band edges and the permittivity, and pydefect 0.10.1 for the correction"}, "notes": ["The remaining notes are on the crystal's structure and ground state.", "r²SCAN puts Cu's and Ag's filled d levels too high, so such a compound's gap is typically 0.8 to 1.5 eV too narrow, and can close."], "caution": "Some of these results are doubtful; see the notes after them.", "values": {"host_band_gap_eV": 3.12, "stable_charges": null, "transition_levels": [{"charges": "+1/-1", "above_valence_band_eV": null, "below_conduction_band_eV": null}], "formation_energy_with_fermi_level_at_valence_band_top_eV": {"+1": -0.17, "-1": null}, "formation_energy_with_fermi_level_in_mid_gap_eV": null, "growth_for_these_energies": {"chemical_potentials_from_elements_at_0_K_eV": {"Br": -0.78}, "in_equilibrium_with": ["solid AgNO₃ from the Materials Project", "solid AgO from the Materials Project", "solid Ag₂O from the Materials Project"]}, "opposite_growth": {"chemical_potentials_from_elements_at_0_K_eV": {"Br": -0.68}, "in_equilibrium_with": ["N₂ gas at 1000 K and 1 bar", "solid AgBr from the Materials Project", "solid AgO from the Materials Project"], "adds_to_formation_energy_eV": 0.1}}, "structure": {"cell": {"a": 6.734, "b": 5.08, "c": 13.001}, "sites": [["Ag", "4c", 0.1399, 0.25, 0.2486], ["Ag", "4c", 0.2599, 0.25, 0.9733], ["N", "4c", 0.1456, 0.25, 0.6489], ["Br", "4c", 0.3885, 0.25, 0.4105], ["O", "4c", 0.2882, 0.25, 0.7102], ["O", "8d", 0.0719, 0.0363, 0.6178]], "relaxed_in": "r²SCAN", "starting_structure": "a measured one from the Crystallography Open Database"}, "ground_state": {"method": "r²SCAN", "program": "our DFT code", "energy_above_hull_meV_per_atom": 0, "magnetic_order": "none"}, "notes_on_the_results": {"notes": ["By its imaginary polar vibration the perfect crystal would distort at 0 K, and these numbers are for the undistorted form.", "Charges from +1 to −3 were calculated, in a supercell of 112 atoms whose images lie 12.2 Å apart. There, at one mean-value k-point, away from Γ, VASP relaxed 15 defect structures with PBEsol, and then, with r²SCAN, the best at each charge that the defect held. A relaxation stops, often at its first step in the second functional, once it is predicted to gain under 4 meV more in the first or 8 meV in the second, and that gain is counted. One that runs out of steps may have up to 50 meV left. The size correction (after Kumagai and Oba) uses a static permittivity taken as 9.4 to 9.7 by axis. In our DFT code's perturbation theory with r²SCAN a polar vibration is imaginary, at 61i cm⁻¹, so the crystal has no static permittivity of its own, and that vibration is taken as real and very soft.", "Aligned by the mean electrostatic potential, HSE06's valence-band top lies 0.68 eV below r²SCAN's, and its conduction-band bottom 0.43 eV above r²SCAN's, whose gap is 2.01 eV with the supercell's settings. Unless it is said below, a deep level stays put while those edges move, so its depth changes by that edge's shift.", "At a charge of −1, one Ag atom nearby moves 1.6 Å towards the site, and then has 2 O at 2.45 to 2.73 Å and 4 Ag at 2.69 to 2.89 Å, while 2 other Ag atoms move 1.2 to 1.3 Å towards the site. At a charge of +1, its 5 nearest Ag (at first 2.67 to 2.92 Å away) move by up to 0.2 Å outwards.", "By these energies the crystal can't form from Br₂, N₂ and O₂ at 1000 K and 1 bar (−1.08 eV for Br, −1.03 eV for N and −1.10 eV for O), so the growth that needs the least of those gases is taken, whether or not it is the best.", "These further numbers aren't settled. The distortion that traps the hole costs 0.84 eV, so that its light would peak at 1.51 eV.", "A separate search, for the crystal's doping limits, found this defect lower, with a formation energy at the valence-band top of 2.34 eV at a charge of −1. So which charges are stable isn't settled, nor is any level or energy that this undercuts.", "These numbers aren't settled, and are only for information. The charges that came out stable are +1 and −1. With the Fermi level at the valence-band top, the formation energy came out at 1.77 eV at a charge of 0 and 2.54 eV at −1. Counted from the valence-band top, the runs put the level (+1/−1) at 1.36 eV. In mid-gap the formation energy came out at 0.98 eV.", "With the Fermi level less than 0.17 eV above the valence-band top its energy is below zero, so it would form until it had pushed the Fermi level back.", "Only the nearest neighbours are listed, so longer bonds may be left out. HSE06 often makes so wide a gap too narrow, by a few tenths of an eV or, in the widest, by over 2 eV, so levels may lie further from one edge or both than is given, and one just inside the true gap may be missed. The edges' error also passes into the formation energies of charged states, and of those with a shallow or localised carrier."], "on_the_method": {"known_error": "This sort of defect wasn't checked systematically, but donors' levels deeper than 0.1 eV were 0.4 eV from measured ones on average, and anion vacancies' 0.6 eV; formation energies were 0.5 eV off for Schottky and Frenkel pairs, nearly all in halides, and a like calculation of neutral oxygen vacancies was 0.8 eV off."}}, "run_times": {"this_property": ["Our DFT code, r²SCAN single point (28 atoms, 24 k-points): 21 s on 4 vCPUs (AMD EPYC).", "Our DFT code, r²SCAN single point (28 atoms, 80 k-points): 11 s on 16 vCPUs (AMD EPYC).", "Our DFT code, HSE06 single point with band energies (28 atoms, 30 k-points, bands at 3 k-points): 4.2 min on 16 vCPUs (AMD EPYC).", "Our DFT code, r²SCAN single point with band energies (28 atoms, 64 k-points, bands at 4 k-points): 11 s on 16 vCPUs (AMD EPYC).", "Our DFT code, r²SCAN DFPT Γ-point phonons, permittivity and Born charges with their ground state (28 atoms, 32 k-points, further k-points of its own for the field's response): 2.0 min on 16 vCPUs (AMD EPYC).", "pydefect, finite-size charge corrections, 17 runs: 2 to 5 s each on 4 vCPUs (AMD EPYC), summing to 52 s.", "Its runs, timed or not, include those on the perfect crystal, and any on an element, but not those behind its hull of competing phases."]}}